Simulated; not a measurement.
{"material": "AlN with Mg on 16.7% of the cation sites and Ti on 16.7% of the cation sites, as a (0001) film at +3% biaxial strain", "wanted": "its permittivity, stiffness and piezoelectric constants", "series": ["AlN with n Mg on cation sites and n Ti on cation sites, in a cell of 48 formula units, as a film at +3% strain: the number n changes", "AlN with 8 Mg on cation sites and 8 Ti on cation sites, in a cell of 48 formula units, as a film: the strain changes", "AlN with 8 X on cation sites and 8 Ti on cation sites, in a cell of 48 formula units, as a film at +3% strain: the element X changes", "AlN with 8 Mg on cation sites and 8 X on cation sites, in a cell of 48 formula units, as a film at +3% strain: the element X changes"], "method": "Plane-wave PAW DFT in our DFT code, at 0 K, in a neutral periodic cell of 48 formula units, Al32Mg8Ti8N48, with a smooth cutoff centred at 570 eV (510 in HSE06). Structures were searched with the learned potential PET-MAD, and relaxed on the forces of r²SCAN+rVV10. The cations are in one fixed quasi-random arrangement. The film is a bulk cell with no surfaces, whose plane is held at this strain from the same composition's stress-free wurtzite phase (positive is tensile). Its height is free. Values in r²SCAN, PBEsol and LDA are each relaxed again in that functional, on its own lattice. Gaps are between the last filled and the first empty level on four k-points that include Γ, after a search for lower electronic states, and HSE06's are on the r²SCAN+rVV10 structures. Optical permittivities and Born charges are by perturbation theory, on k-points that our DFT code refines. The ions' harmonic response, the stiffness and the Berry phases are by finite differences on the k-point (¼, ¼, ¼).", "definitions": "Permittivities are relative and at fixed strain, stiffnesses are at fixed field, and piezoelectric constants are the proper ones. All are those of one domain, with no part from moving walls, hopping defects or a change of phase. Axis 3 is c, from a cation to the anion that it bonds along c, and the tensors are averaged about it. d33f = e33/C33 and e31f = e31 − e33·C13/C33 are a clamped film's, kt² = e33²/(e33² + ε₀·ε33·C33), and the sound speed is the longitudinal one at open circuit. Stiffnesses are the slopes of the stress in the strained state, and C13 is that of σ3. The effective polar frequency is that at which one vibration with all the Born charges' strength would give the ions' part of the permittivity. The shifts are means along axis 3, for a field or a strain along it, and linearity is tested only there. Coordinations are Hoppe's effective ones.", "known_errors": ["Mean errors of r²SCAN+rVV10 against measurements at room temperature, with marks that were set beforehand: undoped wurtzites' stiffness, 5% on 15 values (mark 10%); undoped wurtzites' piezoelectric constants, 17% on 6 values (mark 20%); undoped wurtzites' static permittivity, 8% on 5 values (mark 15%); AlScN's stiffness, 5% on 14 values (mark 10%) and 8% on 6 changes with doping (mark 50%); AlScN's piezoelectric constants e, 10% on 11 values (mark 20%) and 22% on 2 changes with doping (mark 50%); AlScN's piezoelectric constants d, 13% on 7 values (mark 30%); d33 in wurtzite alloys other than AlScN, 57% on 4 values (mark 30%), which misses; their gain in d33, 37% on 6 changes with doping (mark 50%); AlN alloys' coupling, 36% on 7 values (mark 30%) and 65% on 2 changes with doping (mark 50%), which misses; AlN alloys' sound speed, 6% on 5 values (mark 7%) and 20% on 3 changes with doping (mark 50%); AlN alloys' static permittivity, 19% on 8 values (mark 20%); wurtzites' optical permittivity, 12% on 11 values (mark 10%) and 37% on 5 changes with doping (mark 50%), which misses.", "For AlN and its alloys alone, the sizes were off by these amounts: static permittivity −35 to +15% (9 values); constants e −13 to +24% (14 values); constants d −22 to +28% (9 values); coupling −4 to +94% (7 values); stiffness −16 to +14% (19 values); optical permittivity −6 to −3% (3 values).", "Most alloys' measured values are films' or resonators', and laboratories differ by up to about half, so that error may not all be the method's. Strained films, GaN's piezoelectric constants and hosts other than AlN, GaN and ZnO weren't checked against measurements.", "Against denser k-meshes, in three alloys, the semilocal permittivities, stiffnesses and e33 moved by 0.2% at most, and the shears' e by under 2%.", "In 8 polar cells VASP, along our DFT code's patterns of shifts, differed on average by 12.6% in the ions' part of ε33, 1.2% in e33 and 0.3% in C33.", "In 12 nitride alloys, the standard deviation between two or three quasi-random arrangements was 0 to 8% in e33, 1 to 12% in d33f and 0 to 5% in ε33."], "doubts": ["Some of these results are doubtful; see the notes after them."], "phases": {"wurtzite": {"static_permittivity_33": {"r²SCAN+rVV10": 13.75, "r²SCAN": 13.6, "PBEsol": 15.17, "LDA": 15.2}, "static_permittivity_11": {"r²SCAN+rVV10": 9.88, "r²SCAN": 9.94, "PBEsol": 10.52, "LDA": 10.27}, "optical_permittivity_33": {"r²SCAN+rVV10": 5.41, "r²SCAN": 5.37, "PBEsol": 6.0, "LDA": 5.94}, "optical_permittivity_11": {"r²SCAN+rVV10": 5.05, "r²SCAN": 5.02, "PBEsol": 5.52, "LDA": 5.46}, "e33_C_per_m2": {"r²SCAN+rVV10": 3.12, "r²SCAN": 2.97, "PBEsol": 3.37, "LDA": 3.67}, "e31_C_per_m2": {"r²SCAN+rVV10": -0.47, "r²SCAN": -0.43, "PBEsol": -0.53, "LDA": -0.6}, "e15_C_per_m2": {"r²SCAN+rVV10": -0.05, "r²SCAN": -0.03, "PBEsol": -0.08, "LDA": -0.09}, "d33f_pm_per_V": {"r²SCAN+rVV10": 20.37, "r²SCAN": 18.48, "PBEsol": 26.54, "LDA": 30.73}, "e31f_C_per_m2": {"r²SCAN+rVV10": -2.92, "r²SCAN": -2.57, "PBEsol": -3.7, "LDA": -4.56}, "thickness_coupling_kt2_percent": {"r²SCAN+rVV10": 34.3, "r²SCAN": 31.3, "PBEsol": 40.0, "LDA": 45.6}, "C33_GPa": {"r²SCAN+rVV10": 153, "r²SCAN": 161, "PBEsol": 127, "LDA": 119}, "C11_GPa": {"r²SCAN+rVV10": 297, "r²SCAN": 294, "PBEsol": 280, "LDA": 296}, "C12_GPa": {"r²SCAN+rVV10": 115, "r²SCAN": 110, "PBEsol": 116, "LDA": 127}, "C13_GPa": {"r²SCAN+rVV10": 120, "r²SCAN": 116, "PBEsol": 119, "LDA": 129}, "C44_GPa": {"r²SCAN+rVV10": 119, "r²SCAN": 118, "PBEsol": 110, "LDA": 117}, "sound_speed_along_c_km_per_s": {"r²SCAN+rVV10": 8.49, "r²SCAN": 8.52, "PBEsol": 8.08, "LDA": 8.11}, "gap_eV": {"r²SCAN+rVV10": 1.74, "r²SCAN": 1.76, "PBEsol": 1.48, "LDA": 1.42, "HSE06": 2.67}, "lattice_constants_A": {"r²SCAN+rVV10": [3.281, 4.835], "r²SCAN": [3.285, 4.854], "PBEsol": [3.289, 4.815], "LDA": [3.263, 4.755]}, "what_explains_them_in_r²SCAN+rVV10": {"c_over_a": 1.474, "mean_u": 0.4019, "least_and_most_buckling_of_a_column_A": [0.3, 0.56], "volume_per_cation_site_A3": 22.54, "density_g_per_cm3": 3.243, "by_element": {"Al": {"coordination": 3.9, "bond_A": 1.915, "bader_charge_e": 2.49, "born_charge_11_33_e": [2.65, 2.86], "shift_against_N_pm_per_MV_per_cm": 0.3, "shift_against_N_pm_per_percent_of_strain": 1.4}, "Mg": {"coordination": 4.0, "bond_A": 2.081, "bader_charge_e": 1.7, "born_charge_11_33_e": [1.86, 2.12], "shift_against_N_pm_per_MV_per_cm": 0.42, "shift_against_N_pm_per_percent_of_strain": 2.09}, "Ti": {"coordination": 3.9, "bond_A": 1.94, "bader_charge_e": 2.05, "born_charge_11_33_e": [3.44, 3.91], "shift_against_N_pm_per_MV_per_cm": 0.43, "shift_against_N_pm_per_percent_of_strain": 2.25}, "N": {"coordination": 3.8, "bond_A": 1.937, "bader_charge_e": -2.29, "born_charge_11_33_e": [-2.65, -2.91]}}, "mean_stress_in_the_plane_GPa": 9.1, "effective_polar_frequency_11_33_per_cm": [592, 490], "ions'_part_of_the_permittivity_33": {"linear": 8.34, "between fields of ±1 MV/cm": 8.33}, "with_the_ions_clamped": {"e33_C_per_m2": -0.35, "C33_GPa": 348}, "ions'_part_of_e33_C_per_m2": {"linear": 3.48, "between strains of ±0.5%": 3.48}}}}, "changes": {"from": "AlN with Mg on 16.7% of the cation sites and Ti on 16.7% of the cation sites, as a (0001) film at 0% biaxial strain", "the wurtzite phase's static permittivity along c": {"r²SCAN+rVV10": 2.08, "r²SCAN": 1.92, "PBEsol": 2.57, "LDA": 2.84, "methods_agree_on_the_sign": "yes"}, "the wurtzite phase's e33, in C/m²": {"r²SCAN+rVV10": 1.22, "r²SCAN": 1.15, "PBEsol": 1.39, "LDA": 1.56, "methods_agree_on_the_sign": "yes"}, "the wurtzite phase's d33 with its plane clamped, in pm/V": {"r²SCAN+rVV10": 13.04, "r²SCAN": 11.5, "PBEsol": 18.1, "LDA": 21.98, "methods_agree_on_the_sign": "yes"}, "the wurtzite phase's thickness coupling kt², in %": {"r²SCAN+rVV10": 22.4, "r²SCAN": 20.4, "PBEsol": 27.0, "LDA": 31.2, "methods_agree_on_the_sign": "yes"}, "the wurtzite phase's C33, in GPa": {"r²SCAN+rVV10": -106, "r²SCAN": -100, "PBEsol": -108, "LDA": -122, "methods_agree_on_the_sign": "yes"}}, "r²SCAN+rVV10_structure_of_the_wurtzite_phase": {"cell_A": [[9.844, 0.0, 0.0], [0.0, 11.366, 0.0], [0.0, 0.0, 9.67]], "fractional_positions": {"Al": "0.9956 0.0029 0.0017; 0.1668 0.2445 0.0042; 0.0038 0.1623 0.2529; 0.9943 0.0025 0.5044; 0.1641 0.2500 0.5047; 0.9993 0.1687 0.7517; 0.1631 0.4126 0.7483; 0.9925 0.6701 0.2547; 0.1643 0.9248 0.2516; 0.9978 0.4980 0.5088; 0.9932 0.6677 0.7459; 0.1644 0.9214 0.7504; 0.3307 0.1651 0.2554; 0.5030 0.4095 0.2544; 0.5031 0.2464 0.5096; 0.3360 0.4991 0.0054; 0.5042 0.7495 0.9960; 0.5041 0.9248 0.2553; 0.5106 0.7553 0.5045; 0.5018 0.9127 0.7541; 0.8349 0.2450 0.9988; 0.6654 0.1621 0.2533; 0.6686 0.9990 0.5031; 0.8331 0.2445 0.5037; 0.6685 0.1654 0.7504; 0.8311 0.4139 0.7504; 0.6617 0.4980 0.9970; 0.8316 0.9232 0.2539; 0.6704 0.5004 0.5052; 0.8305 0.7551 0.5044; 0.6701 0.6666 0.7555; 0.8355 0.9223 0.7551", "Mg": "0.1658 0.4106 0.2442; 0.3382 0.9980 0.9924; 0.3378 0.9998 0.4968; 0.3331 0.1626 0.7410; 0.5040 0.4161 0.7421; 0.3368 0.6713 0.7474; 0.6680 0.9988 0.9957; 0.8292 0.7574 0.9918", "Ti": "0.9994 0.4992 0.9903; 0.1635 0.7531 0.9982; 0.1603 0.7536 0.4990; 0.4986 0.2519 0.9919; 0.3372 0.6682 0.2383; 0.3292 0.4960 0.4978; 0.8339 0.4122 0.2452; 0.6714 0.6677 0.2430", "N": "0.9985 0.0007 0.1999; 0.1642 0.2367 0.1975; 0.9978 0.1662 0.4483; 0.1586 0.4192 0.4565; 0.0010 0.0049 0.6980; 0.1514 0.2559 0.6980; 0.0004 0.1690 0.9493; 0.1700 0.4166 0.9549; 0.9887 0.5097 0.1906; 0.1583 0.7515 0.2036; 0.9924 0.6622 0.4516; 0.1473 0.9108 0.4464; 0.9966 0.5000 0.7074; 0.1506 0.7551 0.6944; 0.0065 0.6612 0.9436; 0.1528 0.9116 0.9503; 0.3332 0.9983 0.2179; 0.5021 0.2487 0.2004; 0.3328 0.1837 0.4510; 0.5076 0.4164 0.4521; 0.3325 0.9823 0.7099; 0.5139 0.2439 0.6994; 0.3334 0.1787 0.9577; 0.4969 0.4219 0.9604; 0.3474 0.5033 0.2066; 0.5042 0.7529 0.2009; 0.3374 0.6716 0.4445; 0.5168 0.9097 0.4470; 0.3188 0.4964 0.6881; 0.5167 0.7493 0.6951; 0.3325 0.6657 0.9734; 0.5041 0.9014 0.9464; 0.6686 0.0022 0.2100; 0.8350 0.2467 0.1987; 0.6694 0.1671 0.4487; 0.8356 0.4149 0.4451; 0.6701 0.0009 0.7002; 0.8346 0.2513 0.6992; 0.6706 0.1782 0.9473; 0.8296 0.4138 0.9532; 0.6664 0.4939 0.1998; 0.8334 0.7542 0.2108; 0.6705 0.6638 0.4425; 0.8349 0.9172 0.4519; 0.6835 0.5072 0.6965; 0.8330 0.7519 0.7017; 0.6578 0.6568 0.9546; 0.8459 0.9254 0.9440"}}, "notes_on_the_results": {"doubts": ["The methods disagree widely on the wurtzite phase's d33 with its plane clamped, in pm/V: from 18.48 to 30.73."]}, "run_times": ["one phase's search with PET-MAD, and its r²SCAN+rVV10 relaxations in our DFT code, 2 runs (96 atoms): 108 to 246 s each on 8 vCPUs (AMD EPYC).", "one phase's r²SCAN+rVV10 relaxations in our DFT code as a clamped film, with starts and steps from PET-MAD (96 atoms): 121 s on 8 vCPUs (Intel Xeon).", "r²SCAN+rVV10 relaxations and responses to fields and strains, for 1 phase, in our DFT code (96 atoms): 679 s on 16 vCPUs (AMD EPYC).", "the phases relaxed again in r²SCAN, in our DFT code, with steps from PET-MAD (96 atoms): 72 s on 8 vCPUs (AMD EPYC).", "r²SCAN relaxations and responses to fields and strains, for 1 phase, in our DFT code (96 atoms): 423 s on 16 vCPUs (AMD EPYC).", "the phases relaxed again in PBEsol, in our DFT code, with steps from PET-MAD (96 atoms): 185 s on 8 vCPUs (Intel Xeon).", "PBEsol relaxations and responses to fields and strains, for 1 phase, in our DFT code (96 atoms): 536 s on 16 vCPUs (Intel Xeon).", "the phases relaxed again in LDA, in our DFT code, with steps from PET-MAD (96 atoms): 64 s on 8 vCPUs (AMD EPYC).", "LDA relaxations and responses to fields and strains, for 1 phase, in our DFT code (96 atoms): 312 s on 16 vCPUs (AMD EPYC).", "HSE06 single points in our DFT code, with a search for lower electronic states (96 atoms): 454 s on 16 vCPUs (Intel Xeon)."]}